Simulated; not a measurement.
{"formula": "Al2Ge2O7", "space_group": "C2/c", "property": "point defect", "of": {"defect": "Ga on Ge's site"}, "method": {"name": "HSE06 supercell at one k-point, with the atoms held where r²SCAN left them after a search in PBEsol, and corrected for its size", "program": "VASP 6.6.1, with our DFT code for the band gap and the permittivities, and pydefect 0.10.1 for the correction", "known_error": "Only two deep acceptors' levels were checked, which were 0.06 and 0.13 eV deeper than measured."}, "notes": ["Charges from +1 to −1 were calculated, in a supercell of 88 atoms whose images lie 9.8 Å apart. There, at one mean-value k-point, away from Γ, VASP relaxed eight defect structures with PBEsol, and then, with r²SCAN, the best at each charge that the defect held. A relaxation stops, often at its first step in the second functional, once it is predicted to gain under 4 meV more in the first or 8 meV in the second, and that gain is counted. One that runs out of steps may have up to 50 meV left. The size correction (after Kumagai and Oba) uses a static permittivity of 6.1 to 9.1 by axis.", "This Ga has no valence electron left to give once the defect's charge is −1, so at +1 the further holes are on the host's atoms, some of which may have formed a new bond. Only the nearest neighbours are listed, so longer bonds may be left out.", "The remaining notes are on the crystal's structure and ground state.", "The gap in r²SCAN is typically 20 to 30% too narrow, by our tests."], "caution": "Some of these results are doubtful; see the notes after them.", "structure": {"cell": {"a": 7.159, "b": 7.742, "c": 9.716, "beta": 110.5}, "sites": [["Al", "8f", 0.1706, 0.0769, 0.4788], ["Ge", "8f", 0.2406, 0.2518, 0.7945], ["O", "4e", 0, 0.6657, 0.25], ["O", "8f", 0.1008, 0.0831, 0.1026], ["O", "8f", 0.2111, 0.2723, 0.3714], ["O", "8f", 0.2135, 0.4314, 0.1016]], "relaxed_in": "r²SCAN", "starting_structure": "a measured one from the Crystallography Open Database"}, "values": {"host_band_gap_eV": 5.62, "stable_charges": [1, 0, -1], "transition_levels": [{"charges": "+1/0", "above_valence_band_eV": 0.71, "below_conduction_band_eV": 4.91}, {"charges": "0/-1", "above_valence_band_eV": 1.6, "below_conduction_band_eV": 4.02}]}, "ground_state": {"method": "r²SCAN", "program": "our DFT code", "energy_above_hull_meV_per_atom": 28, "magnetic_order": "none"}, "notes_on_the_results": {"notes": ["VASP then ran HSE06 on three of the defect's structures and on the perfect cell, with the atoms held. Those are the states that were stable in r²SCAN or might become so, and the hybrid hasn't tested any other charge. The valence-band top is the perfect cell's highest level, moved by r²SCAN's step from its k-point to the true top, and the gap of 5.6 eV is HSE06's by our DFT code.", "As the Fermi level rises through the gap, the defect's charge goes from +1 to 0, then −1. (+1/0) lies 0.71 eV above the valence-band top and 4.91 eV below the conduction-band bottom. (0/−1) lies 1.60 eV above the valence-band top and 4.02 eV below the conduction-band bottom.", "Counting from the valence-band top, the study from r²SCAN's energies, in the same gap, has (+1/0) at 0.49 eV; (0/−1) at 1.65 eV.", "At a charge of −1, it has 4 O at 1.78 to 1.86 Å, where Ge had 4 O at 1.70 to 1.77 Å. At a charge of 0, with one unpaired electron and 83% of the atoms' spin on one O, it has 4 O at 1.78 to 1.90 Å, where Ge had 4 O at 1.70 to 1.77 Å. At a charge of +1, it has 5 O at 1.77 to 2.03 Å, where Ge had 4 O at 1.70 to 1.77 Å, and lies 0.6 Å off the site, and 2 O atoms have moved 0.8 to 1.1 Å off their sites.", "In the study in r²SCAN, the last hole at a charge of +1 is bound hardly more deeply, if at all, than one that traps itself in the perfect crystal, which gains 1.00 eV with its self-interaction avoided. So it may belong or pass to the host, and that charge may not be stable. HSE06 often makes so wide a gap too narrow, by a few tenths of an eV or, in the widest, by over 2 eV, so levels may lie further from one edge or both than is given, and one just inside the true gap may be missed."]}, "run_times": {"this_property": ["Our DFT code, r²SCAN single point (22 atoms, 45 k-points): 7 s on 4 vCPUs (AMD EPYC 9R45).", "Our DFT code, HSE06 single point with band energies (22 atoms, 30 k-points, bands at 1 k-point): 48 s on 16 vCPUs (AMD EPYC).", "Our DFT code, r²SCAN single point with band energies (22 atoms, 75 k-points, bands at 4 k-points): 14 s on 4 vCPUs (AMD EPYC).", "Our DFT code, r²SCAN DFPT Γ-point phonons, permittivity and Born charges with their ground state (22 atoms, 45 k-points, further k-points of its own for the field's response): 35 s on 16 vCPUs (AMD EPYC).", "pydefect, finite-size charge corrections, 9 runs: 2 to 3 s each on 4 vCPUs, summing to 20 s.", "Its runs, timed or not, include those on the perfect crystal, and the semilocal search for the defect's structures."]}}